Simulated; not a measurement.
{"formula": "Mg4Pd5Sn4", "space_group": "R3m", "property": "Mössbauer parameters", "of": {"nucleus": "119Sn"}, "method": {"name": "r²SCAN", "program": "dft", "known_error": "In our tests its isomer shifts missed 27 measured ones by 0.12 mm/s on average, and its splittings were typically a quarter off, and too large for tin(II)."}, "notes": ["The parameters are for atoms at rest. Velocities are for the γ ray of 23.87 keV. The splitting has the sign of eQVzz, for the excited level's tabulated quadrupole moment Q of −132 mb (Stone, IAEA, INDC(NDS)-0833, 2021). A site's number counts its element's sites in the structure's order.", "The isomer shift is against CaSnO₃ or SnO₂, from the density at the nucleus by a straight line that is fitted to the measured shifts of 27 sites. How well it ranks similar crystals hasn't been tested.", "Spin–orbit coupling is left out, which can move the gradients at and beside Sn. In our tests it moved some heavy elements' by next to nothing, and Bi's in Bi₂Se₃ by over half."], "structure": {"cell": {"a": 4.484, "c": 43.823}, "sites": [["Mg", "3a", 0, 0, 0], ["Mg", "3a", 0, 0, 0.2451], ["Mg", "3a", 0, 0, 0.4975], ["Mg", "3a", 0, 0, 0.7478], ["Pd", "3a", 0, 0, 0.0607], ["Pd", "3a", 0, 0, 0.3095], ["Pd", "3a", 0, 0, 0.5614], ["Pd", "3a", 0, 0, 0.81], ["Pd", "3a", 0, 0, 0.935], ["Sn", "3a", 0, 0, 0.1226], ["Sn", "3a", 0, 0, 0.373], ["Sn", "3a", 0, 0, 0.6245], ["Sn", "3a", 0, 0, 0.8713]], "relaxed_in": "r²SCAN", "starting_structure": "a guess, made by putting other elements into another crystal's structure, and relaxing or resizing it with learned potentials"}, "values": {"sites": {"Sn1": {"isomer_shift_mm_per_s": 1.82, "quadrupole_splitting_mm_per_s": 0.22, "Vzz_1e21_V_per_m2": -2.65, "asymmetry": 0, "Vzz_axis": "along c (towards a neighbouring Pd)"}, "Sn2": {"isomer_shift_mm_per_s": 1.83, "quadrupole_splitting_mm_per_s": -0.07, "Vzz_1e21_V_per_m2": 0.88, "asymmetry": 0, "Vzz_axis": "along c (towards a neighbouring Pd)"}, "Sn3": {"isomer_shift_mm_per_s": 1.58, "quadrupole_splitting_mm_per_s": -0.68, "Vzz_1e21_V_per_m2": 8.22, "asymmetry": 0, "Vzz_axis": "along c (towards a neighbouring Pd)"}, "Sn4": {"isomer_shift_mm_per_s": 1.77, "quadrupole_splitting_mm_per_s": 0.7, "Vzz_1e21_V_per_m2": -8.48, "asymmetry": 0, "Vzz_axis": "along c (towards a neighbouring Pd)"}}, "mean_isomer_shift_mm_per_s": 1.75}, "ground_state": {"method": "r²SCAN", "program": "dft", "energy_above_hull_meV_per_atom": 1, "magnetic_order": "none"}, "notes_on_the_results": {"notes": ["At Sn2, a coarser mesh of k-points changes the quadrupole splitting by 0.01 mm/s.", "By Löwdin's projections, Sn1's valence shell holds 1.60 s and 3.26 p electrons, of which the p orbital along the axis of Vzz holds 1.11 electrons, and the two across it 1.08 each on average; Sn3's valence shell holds 1.48 s and 3.20 p electrons, of which the p orbital along the axis of Vzz holds 1.00 electrons, and the two across it 1.10 each on average; Sn4's valence shell holds 1.57 s and 3.26 p electrons, of which the p orbital along the axis of Vzz holds 1.14 electrons, and the two across it 1.06 each on average. These counts move charge from anions to cations, so they compare only between sites with like neighbours, and to about 0.03 electron. In our tests an imbalance of under 0.2 electron followed the gradient poorly. In a few test crystals an s electron was worth about +3.6 mm/s of shift, and a p electron −0.4."]}, "run_times": {"this_property": ["r²SCAN single point with electric field gradients (13 atoms, 784 k-points): 23 s on 16 vCPUs (AMD EPYC).", "r²SCAN single point with electric field gradients (13 atoms, 432 k-points): 40 s on 4 vCPUs (AMD EPYC).", "r²SCAN single point (13 atoms, 432 k-points): 53 s on 4 vCPUs (AMD EPYC).", "Together these used 12 vCPU-minutes."]}}